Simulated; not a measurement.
{"formula": "NiIrAs6", "space_group": "C2/m", "property": "plasma frequency and Fermi velocity", "method": {"name": "r²SCAN", "program": "The DFT code and BoltzTraP2 26.3.1", "known_error": "In our tests on 28 metals, its plasma frequencies missed the measured ones by 13% in the median and were mostly too high, most of all in the magnets Fe and FeSn, at 1.7 and 2.6 times the measured."}, "notes": ["BoltzTraP2 interpolated the bands from 1403 irreducible k-points. The sums over the Fermi surface are at 300 K, without spin–orbit coupling. The plasma frequency is Drude's, unscreened. All electrons are taken to have one mean free path λ, which isn't calculated. Correlations that make electrons heavier are left out."], "values": {"plasma_frequency_eV": 2.22, "rms_fermi_velocity_1e5_m_per_s": 2.94, "resistivity_times_mean_free_path_1e-16_ohm_m2": 32.4, "lowest_plasma_frequency_eV": 1.99, "highest_plasma_frequency_eV": 2.4, "resistivity_times_mean_free_path_along_best_axis_1e-16_ohm_m2": 26.0, "resistivity_times_mean_free_path_along_worst_axis_1e-16_ohm_m2": 42.0}, "structure": {"cell": {"a": 11.935, "b": 8.438, "c": 8.43, "beta": 134.98}, "sites": [["Ni", "4e", 0.25, 0.25, 0], ["Ir", "4f", 0.25, 0.25, 0.5], ["As", "4i", 0.1495, 0, 0.2924], ["As", "4i", 0.1546, 0, 0.0035], ["As", "8j", 0.0046, 0.353, 0.852], ["As", "8j", 0.1473, 0.1531, 0.6521]], "relaxed_in": "r²SCAN", "starting_structure": "a calculated one from the Alexandria database"}, "ground_state": {"method": "r²SCAN", "program": "dft", "energy_above_hull_meV_per_atom": 40, "magnetic_order": "none"}, "notes_on_the_results": {"notes": ["The plasma frequency is 2.40 eV along b, 2.25 at 20° from a and 1.99 at 20° from the normal to the ab plane, with a root mean square of 2.22. On their own k-mesh, these sums have 0.41 states per eV and atom at the Fermi level.", "The resistivity times λ is 26.0 × 10⁻¹⁶ Ω m² along b, 32.8 at 21° from [101] and 42.0 at 21° from c, with a harmonic mean of 32.4."]}, "run_times": {"this_property": ["r²SCAN single point with band energies, 8 runs (16 atoms, 180 k-points): from 30 s (bands at 78 k-points) to 3.2 min (bands at 701 k-points) on 16 vCPUs (Intel Xeon), summing to 13 min.", "BoltzTraP2, band interpolation and Boltzmann transport, 4 runs (16 atoms, 5 bands): from 3 s (205 irreducible k-points) to 8 s (1,403 irreducible k-points) on 4 vCPUs (AMD EPYC), summing to 19 s.", "Together these used 3.4 vCPU-hours."]}}